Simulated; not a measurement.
{"formula": "HfIr6Ga5", "space_group": "Immm", "property": "optical response and colour of a metal", "method": {"name": "r²SCAN", "program": "dft", "known_error": "In our tests on 21 metals, its reflectance near 633 nm missed the measured one by 4 percentage points in the median, but by 19 to 28 in copper, TiN and AuAl₂, and in an earlier test by 38 in VN."}, "notes": ["The spectrum is that of independent particles, without local fields or spin–orbit coupling. The free electrons' damping isn't calculated, but taken as 0.1 eV. The transitions between bands are smeared by 0.1 eV, and their lifetimes, which would smooth peaks and dips, are left out.", "A reflectance is a flat surface's at normal incidence, and the colour is that of its mirror reflection in daylight. They and ε are means over polarisations. The film is free-standing and has that mean ε, and the sunlight is AM1.5G. The sphere is far smaller than the wavelength, and a value for a range is a mean over photon energy.", "The lowest plasmon is taken as the first energy at which ε₁ rises through zero with an ε₂ under 2, or under 5 if that zero is sharp. The strongest peak of energy loss can lie far higher. Over 8 eV ε₁ often grazes zero, so the plasmon can be many eV wide, and another zero could have counted. Its energy hasn't been tested against measurement."], "values": {"unscreened_plasma_energy_of_free_electrons_eV": 4.69, "least_unscreened_plasma_energy_over_polarisations_eV": 3.33, "polarisation_of_plasmon_and_onset": "along b", "lowest_plasmon_eV": 20.12, "interband_onset_eV": null, "reflectance_percent": {"450 nm": 45, "550 nm": 49, "633 nm": 52, "650 nm": 53}, "permittivity_at_633_nm": {"ε1": 4.8, "ε2": 16}, "interband_ε2": {"0.5 eV": 39, "0.75 eV": 22, "1 eV": 28, "1.25 eV": 20, "1.5 eV": 19, "2 eV": 16, "3 eV": 15, "5 eV": 10}, "colour_CIELAB": {"L*": 75, "a*": 1, "b*": 5, "C*": 5}, "sunlight_absorbed_by_an_opaque_piece_percent": 46, "daylight_through_a_10_nm_film_percent": 28, "width_of_hyperbolic_range_eV": 0.0, "absorption_of_a_small_sphere_in_water_um2_per_um3": {"400 to 700 nm": 14, "700 to 1350 nm": 4.8}, "mean_interband_ε2_from_800_to_2500_nm": 24}, "structure": {"cell": {"a": 4.162, "b": 6.693, "c": 12.449}, "sites": [["Hf", "2a", 0, 0, 0], ["Ir", "4h", 0, 0.2319, 0.5], ["Ir", "8l", 0, 0.2582, 0.1701], ["Ga", "2d", 0.5, 0, 0.5], ["Ga", "4i", 0, 0, 0.3296], ["Ga", "4j", 0.5, 0, 0.1618]], "relaxed_in": "r²SCAN", "starting_structure": "a calculated one from the Alexandria database"}, "ground_state": {"method": "r²SCAN", "program": "dft", "energy_above_hull_meV_per_atom": 53, "magnetic_order": "none"}, "notes_on_the_results": {"notes": ["The free electrons' plasma energy is 4.69 eV (3.8 along a, 6.3 along b and 3.3 along c). The plasmon is given for light polarised along b, where the crystal conducts best. That polarisation's ε₁ first rises through zero at 2.58 eV, but with an ε₂ of 9.8 that is too damped to count as a plasmon. The lowest zero that is sharp, or has little loss, is the plasmon at 20.12 eV.", "For light polarised along b, the ε₂ of the transitions between bands is already over 1 at 0.3 eV, the lowest energy that is looked at, so no onset is given. A clear window, in which it stays under 1 just above the plasmon, is looked for only where the plasmon lies under 5 eV.", "At 633 nm, by axis, ε is 11 + 17i along a, −8.6 + 13i along b and 12 + 19i along c. Depending on the polarisation, it reflects 46% along a, 63% along b and 47% along c, a contrast of 17 points.", "The absorption of a small sphere of it in water has no strong, clear peak between 0.5 and 5 eV, but rises to 42 μm² per μm³ by 5 eV. The sphere's plasmon needs ε₁ near −3.5 and a small ε₂.", "From 0.69 eV to 2.58 eV, ε₁ is negative for one polarisation and positive for another, and that is the widest of several such stretches. But to count as hyperbolic it has to be larger in size than ε₂ in both, and no such range is 0.05 eV wide. Within that stretch it comes nearest at 1.53 eV, where ε is 9.7 + 15i along a, −18 + 24i along b and 14 + 19i along c."]}, "run_times": {"this_property": ["r²SCAN single point with independent-particle optics (12 atoms, 432 k-points, 188 bands, k·p interpolation between the k-points): 4.0 min on 4 vCPUs (Intel Xeon)."]}}